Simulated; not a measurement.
{"formula": "CaAuO2", "space_group": "C2/m", "property": "large polarons", "method": {"name": "r²SCAN, by Fröhlich's model and Feynman's solution of it, from the band masses, the Born charges and the vibrations at Γ", "program": "dft", "known_error": "In our tests on six simple semiconductors and halides, the electrons' coupling lay within 20% of the value that follows from measurements in five (listed by Devreese, arXiv:cond-mat/0004497) and was half of it in CuCl (whose measured phonon we took from memory), and holes, edges of d or f bands and compounds of Pb, Bi or Po weren't tested."}, "notes": ["Spin–orbit coupling is left out. Where an edge is made of the levels of Au, other than s levels, it can change that carrier's mass severalfold, and the other values change with the mass.", "Masses are in electron masses, at the polar phonons' energy from each band edge, and α is the Fröhlich coupling. The model leaves out short-range forces, which can trap a carrier whatever its α.", "Here k is in the reciprocal vectors of the cell that is given.", "The remaining notes are on the crystal's structure and ground state.", "In our tests on compounds of Rh, Ir, Pd, Pt or Au with oxygen or a halogen, the gap in r²SCAN was typically 30 to 50% narrower than HSE06's, which may itself be too wide."], "structure": {"cell": {"a": 6.838, "b": 9.552, "c": 3.443, "beta": 89.82}, "sites": [["Ca", "4e", 0.25, 0.25, 0], ["Au", "2c", 0, 0, 0.5], ["Au", "2d", 0, 0.5, 0.5], ["O", "4h", 0, 0.213, 0.5], ["O", "4i", 0.2497, 0, 0.8154]], "relaxed_in": "r²SCAN", "starting_structure": "a calculated one from the Alexandria database"}, "values": {"electron_frohlich_coupling": 1.18, "electron_polaron_binding_meV": 48, "electron_polaron_mass_m_e": 0.53, "hole_frohlich_coupling": 1.57, "hole_polaron_binding_meV": 63, "hole_polaron_mass_m_e": 1.0, "mean_longitudinal_polar_phonon_meV": 40}, "ground_state": {"method": "r²SCAN", "program": "dft", "energy_above_hull_meV_per_atom": 84, "magnetic_order": "none"}, "notes_on_the_results": {"notes": ["ε∞ is 6.91 and ε₀ is 16.1, and 1/ε∞ − 1/ε₀, as a mean over directions, is 0.0852. The longitudinal polar modes that screen most lie between 18 and 78 meV. One mean stands for them only roughly.", "Electrons, at the zone-boundary point k = (0.5, 0.5, 0.5): the conductivity mass is 0.41, and α uses ⟨√m⟩² = 0.48. Summed over the polar modes, α is 1.18, and with a mean phonon of 40 meV the length √(ħ/2mω) is 14.0 Å. The polaron is bound by 48.0 meV, and its mass is 0.53. With the band's anisotropy, the coupling is taken to add to the polaron's mass as α = 1.37 would in a round band. By direction and band, the masses run from about 0.22 to 1.6 or more, so one mass stands for them only roughly.", "Holes, at a point near k = (0.12, 0.61, −0.46): the conductivity mass is 0.71, and α uses ⟨√m⟩² = 0.89. Summed over the polar modes, α is 1.57, and with a mean phonon of 39 meV the length √(ħ/2mω) is 10.5 Å. The polaron is bound by 63.1 meV, and its mass is 1.0. With the band's anisotropy, the coupling is taken to add to the polaron's mass as α = 1.96 would in a round band. By direction and band, the masses run from about 0.34 to 3.5 or more, so one mass stands for them only roughly."]}, "run_times": {"this_property": ["r²SCAN DFPT Γ-point phonons, permittivity and Born charges with their ground state (8 atoms, 120 k-points, 588-point k-mesh for the density and further k-points of its own for the field's response): 1.8 min on 16 vCPUs (Intel Xeon).", "r²SCAN single point with band energies, 3 runs (8 atoms, 96 k-points): from 6 s (bands at 1 k-point) to 20 s (bands at 189 k-points) on 4 vCPUs (Intel Xeon), summing to 33 s.", "r²SCAN single point with band energies (8 atoms, 96 k-points, bands at 393 k-points): 9 s on 16 vCPUs (Intel Xeon).", "Together these used 34 vCPU-minutes."]}}